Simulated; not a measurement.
{"formula": "K2CeAlSi4O12", "space_group": "C2/c", "property": "refractive index and optical absorption", "method": {"name": "r²SCAN+U by independent particles, moved to HSE06's gap, without excitons, local fields, phonons or spin–orbit coupling", "program": "dft", "known_error": "We have no test on magnets, and in our tests on 54 other crystals with direct gaps over 1.2 eV, it missed the refractive index measured below the gap by 3% on average."}, "notes": ["In a magnet one shift for all transitions is crude, and those within an ion's own shell, which colour many such crystals, are missing. r²SCAN+U misplaces the f levels of Ce, so the transitions from or to them are unreliable.", "Spin–orbit coupling, which is left out, splits a partly filled f shell, and may change the gap and this spectrum markedly.", "The onsets share the error of HSE06's gap. We have no test on such magnets, and in our tests on 44 magnetic insulators of 3d metals HSE06 missed the measured gap by 0.7 eV on average.", "The remaining notes are on the crystal's structure and ground state.", "In our tests on UO₂, CeO₂ and CeF₃, the gap in r²SCAN+U was about 1 to 3 eV too narrow (against the measured gaps in Chen and Kaltsoyannis, J. Phys. Chem. C 126, 11426, 2022; Lukens et al., Chemical Science, 2023; and Itoh et al., Journal of Luminescence, 2009).", "r²SCAN+U can choose the wrong magnetic order, or give one to a crystal that really has none."], "caution": "Some of these results are doubtful; see the notes after them.", "values": {"refractive_index_at_long_wavelengths": 1.54, "electronic_permittivity": 2.38, "refractive_index_at_589_nm": 1.55, "refractive_index_at_589_nm_by_polarisation": {"at 10° from a": 1.55, "at 44° from c": 1.55, "along b": 1.56}, "birefringence_at_long_wavelengths": 0.01, "birefringence_at_589_nm": 0.011, "abbe_number": 70, "onset_of_direct_absorption_at_1_per_μm_eV": 5.18, "onset_above_band_gap_eV": 1.61, "onset_of_direct_absorption_at_10_per_μm_eV": 8.04, "direct_absorption_at_589_nm_per_μm": 0, "efficiency_of_an_ideal_solar_cell_0.5_μm_thick_by_direct_absorption_percent": 0.1}, "structure": {"cell": {"a": 26.852, "b": 7.381, "c": 14.95, "beta": 123.52}, "sites": [["K", "8f", 0.039, 0.2352, 0.4674], ["K", "8f", 0.1929, 0.0056, 0.9736], ["Ce", "8f", 0.2305, 0.2094, 0.7509], ["Al", "8f", 0.0714, 0.1848, 0.7294], ["Si", "8f", 0.0606, 0.2637, 0.9219], ["Si", "8f", 0.1174, 0.149, 0.1597], ["Si", "8f", 0.1577, 0.4818, 0.2915], ["Si", "8f", 0.162, 0.4655, 0.5025], ["O", "8f", 0.0091, 0.2997, 0.6272], ["O", "8f", 0.0719, 0.1452, 0.8444], ["O", "8f", 0.0749, 0.0198, 0.1763], ["O", "8f", 0.0887, 0.1426, 0.0307], ["O", "8f", 0.0926, 0.4611, 0.948], ["O", "8f", 0.1096, 0.3565, 0.1897], ["O", "8f", 0.1362, 0.3079, 0.7676], ["O", "8f", 0.1654, 0.4, 0.3997], ["O", "8f", 0.168, 0.2862, 0.5685], ["O", "8f", 0.1864, 0.0904, 0.2264], ["O", "8f", 0.2094, 0.3752, 0.0665], ["O", "8f", 0.2216, 0.4847, 0.3056]], "relaxed_in": "r²SCAN+U (U = 1 eV on Ce)", "starting_structure": "a calculated one from the Materials Project"}, "ground_state": {"method": "r²SCAN+U", "program": "dft", "energy_above_hull_meV_per_atom": 0, "magnetic_order": "ferromagnetic", "kind_of_order_is_decided_in_this_method": false}, "notes_on_the_results": {"notes": ["Every transition is moved up by 1.55 eV, which makes the least direct gap 3.57 eV, as in HSE06. That is also its band gap.", "The transition across r²SCAN+U's least direct gap, at Γ, is forbidden or nearly so: its Kane energy 2|p|²/m is under 0.01 eV. No transition at that point up to 3.0 eV higher has a mean Kane energy of 1 eV.", "Direct absorption that is under 1 per μm, but can still matter in a thick piece, begins at the least direct gap of 3.57 eV.", "Some polarisation reaches 1 per μm at 5.15 eV, but from 5.47 to 5.67 eV none does, and only at 5.81 eV do they all. The first polarisation lies along b and the last along b, 0° apart. In between, the strongest absorption falls back to 0.34 per μm, at 5.55 eV.", "A weaker band lies below the main absorption, and the onset at 1 per μm may be either's.", "The remaining notes are on the crystal's structure and ground state.", "The magnetic order is undecided, since the lowest states are too close to rank with confidence."]}, "run_times": {"this_property": ["HSE06 single point with band energies (80 atoms, 9 k-points, bands at 1 k-point, spin-polarised): 88 min on 32 vCPUs (AMD EPYC).", "r²SCAN+U single point with independent-particle optics (80 atoms, 40 k-points, 302 empty bands, k·p interpolation between the k-points, spin-polarised): 1.7 h on 32 vCPUs (AMD EPYC).", "r²SCAN+U single point with independent-particle optics (80 atoms, 40 k-points, 1 k-point for the optics, 164 empty bands, spin-polarised): 16 min on 16 vCPUs (AMD EPYC).", "Together these used 105 vCPU-hours."]}}